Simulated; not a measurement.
{"material": "amorphous SiO₂/largely crystalline HfO₂ with an oxide layer of 50% V and 50% Zr", "family": "dipole layers between amorphous silica and largely crystalline hafnia", "design": {"dopant": "V", "codopant": "Zr", "share": 50}, "added_cations_1e14_per_cm2": {"V": 3.63, "Zr": 3.63}, "method": "Learned potentials made this structure. NEP89 quenched the two films, and PET-MAD relaxed them, and then, with every mass set to 25 u, melted the middle of the stack at 5000 K, held it at 3200 K for 4.5 ps, cooled it to 1400 K in 9 ps and then to 100 K, and relaxed it. r²SCAN at 500 eV (PAW, Γ point, dipole correction) then relaxed it for up to 12 steps, towards 0.12 eV/Å. Atoms tagged 0 stayed where the potentials put them, and those tagged 2 moved as one body. The undoped stacks' and crystalline oxides' values were calculated beforehand in the DFT code, with the same PAW files. A threshold shift is the vacuum step of a blank, which is the same stack with a layer of HfO₂, less this stack's.", "check_against_measurements": "This method missed its check: for six elements, differences between mean shifts were 0.32 V off, where 0.25 was allowed and predicting no change gives 0.44. That supports a large change's direction, and not its size. The other quantities are unchecked. No measured shift was compared for V. No measured shift was compared for Zr.", "limits": "There is no silicon channel, gate metal or fixed charge, and the layer was put at the interface by hand. The potentials have no explicit long-range electrostatics. PET-MAD's energies favour large dipoles more than r²SCAN's do, so it probably exaggerates differences between layers. The slab's free faces can set its gap. The melt's height is fixed by an assumed volume for each oxide, which the added thickness mostly repeats.", "note": "This is one small glass. Its step scatters from glass to glass by 0.6 to 1.2 V, depending on the layer, so only the mean of many is a prediction. A state's shares are as the DFT code divides it among the atoms, and another division would give other shares.", "zero_of_the_shifts": "The blank only adds HfO₂ to HfO₂, which should shift nothing, yet its vacuum step lies 0.26 ± 0.05 V from that of the stack with no layer, for an unknown cause. So the zero of these shifts is unsure by about that much, and those from the blank were mostly more negative than the measured ones. This layer's mean shift is negative from the blank and positive from the stack with no layer, so the calculation doesn't show which way it moves a threshold.", "threshold_shift_of_all_cells_V": {"mean": -0.211, "standard_error": 0.069, "cells": 127, "mean_from_the_stack_with_no_layer": 0.052}, "r2SCAN": {"vacuum_step_hafnia_less_silica_eV": -1.059, "slab_gap_eV": 2.068, "highest_filled_state_shares": {"O": 0.96, "Si": 0.0, "Hf": 0.04, "Zr": 0.0, "V": 0.0}, "lowest_empty_state_shares": {"O": 0.25, "Si": 0.01, "Hf": 0.01, "Zr": 0.0, "V": 0.72}, "threshold_shift_V": -0.601, "largest_force_left_eV_per_angstrom": 0.117, "dopants": {"V": {"effective_coordination_number": 4.09, "oxygen_bond_angstrom": 1.737, "share_of_its_oxygens_on_Si": 0.19, "share_of_its_oxygens_on_Hf": 0.5}, "Zr": {"effective_coordination_number": 4.64, "oxygen_bond_angstrom": 2.036, "share_of_its_oxygens_on_Si": 0.33, "share_of_its_oxygens_on_Hf": 0.44}}, "Si_O_Si_bridges": 43, "oxygens_on_one_Si": 10, "O_O_bonds": 0}, "structure_from_the_learned_potentials": {"cell_angstrom": [10.5, 10.5, 30.0], "elements": "O O O O O O Si O O O O Si O Si O O O O O O Si Si O O O Si O O Si Si O O Si O O O Si Si O O O Si O Si O Si O O O O O Si Si Si O O Si Si O Si O Si O Si O O O Si O O O Si O Hf Hf O O Hf O Hf Hf O O Hf O O Hf O O O O O Hf Hf Hf O O O O O O Hf O Hf O O O Hf O Hf O Hf Hf Hf O O Hf O O O O O O Hf O O O O O O O O Hf O O O Hf Hf O O Hf Hf O O O Zr V Zr O O Zr O Zr O O O O O O V O O O V O O O O O V", "tags": "01110010100100101010101110010100001011001011010001100111001001001101110112221122112222222111111122212222122211122111112121111222112112212122211111111111111111111111111111", "positions_angstrom": [[5.513, 0.102, 5.763], [10.057, 0.694, 10.205], [1.482, 4.035, 13.734], [6.325, 7.145, 10.429], [1.048, 9.253, 6.527], [4.401, 6.578, 8.651], [4.342, 3.458, 9.862], [0.268, 1.223, 5.722], [2.516, 3.061, 17.144], [9.171, 1.807, 7.708], [7.974, 6.078, 5.594], [3.352, 1.309, 11.425], [6.774, 4.021, 6.572], [9.333, 6.546, 8.336], [7.811, 1.352, 12.265], [2.059, 8.61, 8.84], [7.876, 7.154, 12.46], [5.366, 3.629, 8.654], [8.95, 6.484, 9.974], [2.837, 3.448, 9.214], [5.06, 7.686, 9.606], [8.251, 4.642, 6.372], [4.557, 2.06, 10.637], [5.191, 5.746, 13.282], [5.404, 5.819, 16.015], [6.03, 10.327, 8.777], [4.247, 4.987, 6.609], [6.578, 0.15, 10.248], [10.263, 1.562, 8.861], [2.466, 9.024, 10.331], [8.074, 7.434, 7.781], [4.642, 2.486, 6.355], [9.298, 1.867, 6.088], [9.106, 3.44, 5.65], [8.802, 9.518, 11.413], [2.879, 0.58, 6.262], [7.454, 10.434, 11.586], [0.425, 4.681, 12.64], [4.71, 0.629, 8.236], [7.489, 8.835, 5.667], [3.871, 1.057, 12.92], [4.408, 0.924, 6.646], [9.58, 3.76, 12.662], [10.329, 10.104, 11.396], [7.22, 0.104, 7.724], [5.094, 6.632, 14.646], [5.75, 8.758, 8.54], [9.016, 5.047, 7.762], [2.831, 7.26, 6.706], [2.008, 2.231, 11.356], [1.005, 9.001, 11.101], [1.318, 0.357, 6.642], [1.547, 7.996, 7.433], [1.554, 3.367, 10.27], [0.045, 6.164, 13.086], [1.158, 4.658, 11.171], [7.268, 7.373, 6.347], [4.265, 6.544, 7.029], [6.553, 9.561, 12.62], [5.257, 3.793, 7.041], [1.049, 0.831, 8.179], [5.691, 4.656, 12.213], [5.643, 7.14, 6.387], [7.098, 10.354, 6.112], [3.01, 0.004, 10.566], [3.845, 8.154, 10.612], [0.276, 7.023, 7.715], [7.282, 8.35, 13.426], [7.146, 4.946, 11.483], [0.25, 3.014, 9.392], [8.124, 0.929, 5.45], [7.663, 6.442, 11.012], [3.443, 10.161, 18.544], [0.388, 1.912, 24.119], [0.389, 7.167, 24.118], [5.641, 3.066, 24.541], [2.459, 5.262, 15.85], [7.381, 0.392, 20.045], [9.142, 8.317, 24.542], [9.139, 9.752, 23.014], [0.386, 0.523, 20.407], [4.644, 0.385, 15.877], [2.134, 8.315, 24.544], [7.388, 7.169, 24.123], [7.388, 0.663, 22.533], [3.888, 0.663, 22.531], [2.139, 4.501, 23.021], [5.639, 8.316, 24.55], [9.139, 5.875, 24.491], [7.265, 2.355, 19.766], [0.564, 2.265, 19.714], [0.496, 9.871, 18.73], [7.151, 2.221, 17.333], [9.527, 5.228, 17.121], [2.046, 3.445, 19.041], [7.732, 9.017, 19.023], [7.392, 3.389, 22.726], [3.889, 5.914, 22.536], [0.392, 5.906, 22.538], [5.634, 3.4, 17.775], [0.39, 3.38, 22.728], [3.888, 7.165, 24.122], [5.636, 0.625, 24.488], [2.138, 9.75, 23.012], [5.954, 6.134, 19.157], [0.388, 8.63, 22.719], [2.141, 5.873, 24.492], [5.64, 4.506, 23.017], [5.67, 10.17, 20.837], [4.21, 5.787, 20.287], [2.398, 8.038, 17.135], [5.638, 9.754, 23.018], [9.142, 4.504, 23.02], [7.332, 4.436, 19.716], [8.473, 6.054, 18.705], [9.016, 4.647, 20.863], [4.237, 4.41, 16.857], [0.496, 4.791, 18.603], [2.137, 3.062, 24.549], [1.191, 8.085, 14.607], [3.889, 3.388, 22.732], [3.44, 5.021, 18.62], [2.081, 4.802, 20.807], [3.922, 0.537, 20.393], [0.365, 6.574, 16.306], [9.138, 0.622, 24.486], [3.89, 8.637, 22.733], [0.388, 0.656, 22.534], [5.657, 4.471, 20.929], [8.452, 0.752, 17.991], [7.388, 5.915, 22.538], [8.608, 8.766, 14.213], [7.062, 7.466, 18.081], [9.139, 3.064, 24.546], [5.637, 5.874, 24.49], [5.47, 8.616, 17.29], [7.389, 1.919, 24.115], [2.12, 8.487, 19.066], [7.388, 8.637, 22.731], [2.137, 0.62, 24.485], [3.888, 1.915, 24.117], [0.224, 5.664, 20.376], [9.118, 10.301, 20.868], [0.611, 7.452, 19.789], [5.889, 0.624, 18.29], [9.388, 9.583, 17.54], [2.06, 7.178, 15.684], [4.942, 1.858, 14.387], [3.618, 7.282, 14.792], [6.011, 3.285, 13.06], [9.696, 7.104, 14.635], [9.375, 1.81, 14.707], [8.082, 2.827, 13.497], [10.388, 10.15, 15.872], [4.576, 4.562, 11.039], [8.296, 3.725, 17.788], [0.22, 3.79, 16.054], [2.166, 10.024, 20.813], [6.855, 2.173, 15.293], [0.173, 0.755, 14.574], [8.566, 7.902, 16.777], [3.943, 3.273, 15.118], [1.514, 1.673, 14.961], [4.805, 10.146, 17.389], [3.464, 2.309, 19.943], [6.183, 7.806, 14.47], [8.672, 5.507, 15.311], [3.589, 7.629, 20.019], [0.205, 0.221, 12.863], [1.721, 3.634, 15.437]]}, "structure_after_r2SCAN": {"cell_angstrom": [10.5, 10.5, 30.0], "elements": "O O O O O O Si O O O O Si O Si O O O O O O Si Si O O O Si O O Si Si O O Si O O O Si Si O O O Si O Si O Si O O O O O Si Si Si O O Si Si O Si O Si O Si O O O Si O O O Si O Hf Hf O O Hf O Hf Hf O O Hf O O Hf O O O O O Hf Hf Hf O O O O O O Hf O Hf O O O Hf O Hf O Hf Hf Hf O O Hf O O O O O O Hf O O O O O O O O Hf O O O Hf Hf O O Hf Hf O O O Zr V Zr O O Zr O Zr O O O O O O V O O O V O O O O O V", "tags": "01110010100100101010101110010100001011001011010001100111001001001101110112221122112222222111111122212222122211122111112121111222112112212122211111111111111111111111111111", "positions_angstrom": [[5.513, 0.102, 5.763], [10.068, 0.671, 10.182], [1.658, 4.045, 13.591], [6.344, 7.141, 10.416], [1.048, 9.253, 6.527], [4.401, 6.578, 8.651], [4.34, 3.451, 9.853], [0.268, 1.223, 5.722], [2.655, 3.032, 16.98], [9.171, 1.807, 7.708], [7.974, 6.078, 5.594], [3.335, 1.294, 11.383], [6.774, 4.021, 6.572], [9.333, 6.546, 8.336], [7.928, 1.367, 12.184], [2.059, 8.61, 8.84], [7.932, 7.173, 12.42], [5.366, 3.629, 8.654], [8.986, 6.506, 9.962], [2.837, 3.448, 9.214], [5.071, 7.682, 9.603], [8.251, 4.642, 6.372], [4.543, 2.045, 10.605], [5.336, 5.75, 13.21], [5.528, 5.828, 15.913], [6.03, 10.327, 8.777], [4.247, 4.987, 6.609], [6.584, 0.159, 10.24], [10.263, 1.562, 8.861], [2.474, 8.996, 10.33], [8.074, 7.434, 7.781], [4.642, 2.486, 6.355], [9.298, 1.867, 6.088], [9.106, 3.44, 5.65], [8.822, 9.485, 11.346], [2.879, 0.58, 6.262], [7.511, 10.452, 11.542], [0.541, 4.685, 12.568], [4.71, 0.629, 8.236], [7.489, 8.835, 5.667], [3.877, 1.023, 12.862], [4.408, 0.924, 6.646], [9.711, 3.747, 12.595], [10.35, 10.067, 11.348], [7.22, 0.104, 7.724], [5.212, 6.647, 14.554], [5.75, 8.758, 8.54], [9.016, 5.047, 7.762], [2.831, 7.26, 6.706], [1.993, 2.221, 11.323], [1.012, 8.947, 11.089], [1.318, 0.357, 6.642], [1.547, 7.996, 7.433], [1.557, 3.361, 10.238], [0.145, 6.166, 13.001], [1.221, 4.694, 11.083], [7.268, 7.373, 6.347], [4.265, 6.544, 7.029], [6.626, 9.615, 12.618], [5.257, 3.793, 7.041], [1.049, 0.831, 8.179], [5.775, 4.637, 12.148], [5.643, 7.14, 6.387], [7.098, 10.354, 6.112], [2.984, -0.009, 10.53], [3.863, 8.15, 10.614], [0.276, 7.023, 7.715], [7.377, 8.39, 13.381], [7.221, 4.945, 11.416], [0.237, 3.013, 9.39], [8.124, 0.929, 5.45], [7.698, 6.457, 10.981], [3.537, 10.151, 18.343], [0.484, 1.888, 23.908], [0.484, 7.143, 23.906], [5.736, 3.041, 24.33], [2.591, 5.251, 15.708], [7.485, 0.349, 19.875], [9.238, 8.293, 24.331], [9.235, 9.728, 22.802], [0.491, 0.495, 20.208], [4.717, 0.329, 15.695], [2.229, 8.291, 24.332], [7.484, 7.144, 23.911], [7.483, 0.639, 22.322], [3.983, 0.639, 22.32], [2.234, 4.477, 22.81], [5.734, 8.292, 24.339], [9.234, 5.85, 24.28], [7.367, 2.307, 19.574], [0.674, 2.226, 19.51], [0.618, 9.846, 18.542], [7.282, 2.17, 17.181], [9.646, 5.172, 16.964], [2.154, 3.412, 18.874], [7.812, 8.969, 18.832], [7.487, 3.365, 22.515], [3.984, 5.89, 22.324], [0.487, 5.882, 22.327], [5.788, 3.382, 17.62], [0.486, 3.356, 22.517], [3.983, 7.141, 23.911], [5.731, 0.601, 24.276], [2.233, 9.726, 22.801], [6.058, 6.102, 18.959], [0.484, 8.606, 22.508], [2.237, 5.849, 24.281], [5.736, 4.482, 22.805], [5.756, 10.137, 20.634], [4.317, 5.773, 20.093], [2.519, 8.005, 16.973], [5.734, 9.729, 22.807], [9.238, 4.479, 22.809], [7.429, 4.399, 19.52], [8.573, 6.008, 18.522], [9.12, 4.597, 20.659], [4.382, 4.379, 16.716], [0.609, 4.747, 18.429], [2.232, 3.038, 24.338], [1.28, 8.082, 14.477], [3.984, 3.364, 22.52], [3.55, 4.985, 18.444], [2.174, 4.766, 20.61], [4.02, 0.519, 20.199], [0.485, 6.518, 16.152], [9.233, 0.598, 24.275], [3.985, 8.612, 22.522], [0.483, 0.632, 22.323], [5.755, 4.436, 20.722], [8.575, 0.706, 17.834], [7.483, 5.891, 22.327], [8.72, 8.804, 14.136], [7.165, 7.419, 17.886], [9.234, 3.04, 24.335], [5.732, 5.85, 24.279], [5.564, 8.577, 17.132], [7.484, 1.895, 23.904], [2.231, 8.466, 18.888], [7.483, 8.613, 22.52], [2.233, 0.596, 24.273], [3.983, 1.891, 23.906], [0.316, 5.636, 20.183], [9.227, 10.252, 20.662], [0.723, 7.41, 19.567], [5.99, 0.593, 18.087], [9.502, 9.535, 17.386], [2.167, 7.156, 15.522], [5.045, 1.812, 14.25], [3.728, 7.281, 14.643], [6.108, 3.257, 12.96], [9.784, 7.1, 14.533], [9.475, 1.805, 14.634], [8.196, 2.841, 13.429], [10.532, 10.127, 15.752], [4.616, 4.552, 11.022], [8.444, 3.661, 17.61], [0.358, 3.766, 15.88], [2.266, 9.99, 20.61], [6.96, 2.125, 15.157], [0.282, 0.756, 14.481], [8.698, 7.846, 16.604], [4.083, 3.255, 14.981], [1.638, 1.668, 14.828], [4.899, 10.107, 17.211], [3.589, 2.292, 19.757], [6.294, 7.83, 14.428], [8.778, 5.459, 15.158], [3.709, 7.614, 19.822], [0.253, 0.215, 12.787], [1.874, 3.614, 15.297]]}, "run_times": ["melt and quench of 2 cells with the learned potential PET-MAD, 64 runs (170 atoms): 2,926 to 6,431 s each on 4 vCPUs (AMD EPYC, Intel Xeon).", "r²SCAN relaxation, 128 runs (170 atoms): 110 to 1,240 s each on 16 vCPUs (AMD EPYC, Intel Xeon).", "HSE06 single point, 3 runs (170 atoms): 637 to 2,384 s each on 16 vCPUs (AMD EPYC, Intel Xeon)."]}